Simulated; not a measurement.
{"formula": "LiTl3Pa2Te6", "space_group": "C2/m", "property": "effective masses", "method": {"name": "r²SCAN+rVV10 without spin–orbit coupling or phonons, as the bare bands' conductivity masses, averaged over each edge's carriers at 300 K", "program": "The DFT code and BoltzTraP2 26.3.1"}, "notes": ["A carrier's mass is the harmonic mean over directions.", "The distance to the next band is the least at one k-point, among the states within 0.1 eV of the edge.", "The moments are held in their order, which a real crystal may have lost at 300 K. Another order, even of nearly the same energy, can halve or double a heavy mass.", "Values are capped at 50 mₑ. A heavier mass is only rough, and the interpolation's noise can make it far too light.", "In reality an actinide's 5f bands are much changed by spin–orbit coupling and by correlation, which are left out, so the figures for any edge that is made of them are only a rough guide.", "The remaining notes are on the crystal's structure and ground state.", "Few compounds of Pa have been made, so a missing competing phase is likelier than usual.", "A partly filled 5f shell has several states in r²SCAN, and a calculation can end in one that is up to 0.1 eV per atom above the lowest, with another gap and another ranking of the magnetic orders.", "With moments on an open 5f shell, the gap in r²SCAN+rVV10 was typically one to two thirds of HSE06's in our tests, both without spin–orbit coupling, which may narrow them.", "With spin–orbit coupling a gap in r²SCAN+rVV10 is usually too narrow, so it needn't be nearer the real one than the gap without.", "r²SCAN+rVV10 can choose the wrong magnetic order, or give one to a crystal that really has none."], "caution": "Some of these results are doubtful; see the notes after them.", "structure": {"cell": {"a": 7.689, "b": 13.329, "c": 8.475, "beta": 107.47}, "sites": [["Li", "2a", 0, 0, 0], ["Tl", "2d", 0, 0.5, 0.5], ["Tl", "4h", 0, 0.1657, 0.5], ["Pa", "4g", 0, 0.3332, 0], ["Te", "4i", 0.2659, 0, 0.7871], ["Te", "8j", 0.2421, 0.1696, 0.2182]], "relaxed_in": "r²SCAN+rVV10", "starting_structure": "a calculated one from the Alexandria database"}, "values": {"electron_mass_mₑ": 7.6, "electron_masses_by_direction_mₑ": {"at 7° from the normal to the bc plane": 5.4, "along b": 7.7, "at 7° from c": 13}, "electron_density_of_states_mass_mₑ": 7.9, "effective_density_of_conduction_states_at_300_K_per_cm3": 5.6e+20, "distance_to_the_next_conduction_band_of_its_spin_eV": 0.0, "hole_mass_mₑ": "over 50", "hole_masses_by_direction_mₑ": {"at 17° from [10−1]": "over 50", "along b": "over 50", "at 11° from [101]": "over 50"}, "hole_density_of_states_mass_mₑ": 29, "effective_density_of_valence_states_at_300_K_per_cm3": 3.9e+21, "distance_to_the_next_valence_band_of_its_spin_eV": 0.0}, "ground_state": {"method": "r²SCAN+rVV10", "program": "dft", "energy_above_hull_meV_per_atom": 5, "magnetic_order": "antiferromagnetic"}, "notes_on_the_results": {"notes": ["Holes: 810 mₑ at 17° from [10−1], 830 along b and 1300 at 11° from [101], with a harmonic mean of 930. Their density-of-states mass, with all bands and valleys, is 29.0 mₑ. At the edge's own wavevector, the next band of its spin lies 0.01 eV lower. Among the states within 0.1 eV of the edge, that vertical distance falls to zero.", "HSE06 puts a band edge in another valley, so the masses may differ from these.", "The gap of these bands, 0.80 eV, is well under HSE06's, 1.54, so their edges may be other states than the real ones, or have other shapes.", "The magnetic cell is twice as large as the crystal's primitive cell. That folds the bands, so the next band can be the same one, brought from another wavevector.", "The remaining notes are on the crystal's structure and ground state.", "The ground state's moments on protactinium are the spins alone, without the orbital moments that spin–orbit coupling brings. The real moments on protactinium, and their order, may be quite different, or they may vanish.", "The ground state's band edges weren't searched for again with spin–orbit coupling, so its gap with that may be too wide."], "on_the_method": {"known_error": "We have no test on magnets or on bands as narrow as its electrons' and holes', whose masses depend strongly on the functional, and whose real carriers often hop as small polarons."}}, "run_times": {"this_property": ["r²SCAN+rVV10 single point with band energies, 6 runs (24 atoms, 50 k-points, spin-polarised): from 34 s (bands at 14 k-points) to 7.7 min (bands at 320 k-points) on 16 vCPUs, summing to 22 min.", "BoltzTraP2, band interpolation and Boltzmann transport (24 atoms, 22 bands, 182 irreducible k-points): 5 s on 4 vCPUs (AMD EPYC).", "Together these used 5.8 vCPU-hours."]}}